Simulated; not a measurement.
{"formula": "Mg17InAl11", "space_group": "Cm", "property": "Bader charges", "method": {"name": "r²SCAN, with Bader's analysis of the density", "program": "our DFT code", "known_error": "In our tests on over 100 crystals, our DFT code's and VASP's mean charges of an element differed by 0.01 e in the median, and by about 0.3 e at most, in perchlorates, where our DFT code's match a calculation with all the electrons."}, "notes": ["Sites are numbered by element in the order of the structure's list, and are given only where an element's atoms differ by 0.05 e or more.", "A Bader charge is not an oxidation state: in a salt it's usually smaller, and in an alloy it also counts how the atoms share the space.", "Our own script averages the atoms' charges, and gives any maximum of the density on a bond between two like atoms of a non-metal or metalloid to those atoms.", "Electrons between the atoms, as in an electride, count as an atom's unless the density has a maximum there."], "structure": {"cell": {"a": 10.503, "b": 14.84, "c": 9.106, "beta": 125.19}, "sites": [["Mg", "2a", 0, 0, 0], ["Mg", "2a", 0.0071, 0, 0.3475], ["Mg", "2a", 0.3121, 0, 0.0591], ["Mg", "2a", 0.3477, 0, 0.6865], ["Mg", "2a", 0.6066, 0, 0.6318], ["Mg", "4b", 0.019, 0.3019, 0.6626], ["Mg", "4b", 0.043, 0.3538, 0.3468], ["Mg", "4b", 0.2019, 0.1998, 0.0297], ["Mg", "4b", 0.3349, 0.3255, 0.3499], ["Mg", "4b", 0.3463, 0.3416, 0.7422], ["Mg", "4b", 0.4441, 0.1597, 0.9438], ["In", "2a", 0.6318, 0, 0.1683], ["Al", "2a", 0.8268, 0, 0.5422], ["Al", "4b", 0.0018, 0.1832, 0.1603], ["Al", "4b", 0.0996, 0.0934, 0.7136], ["Al", "4b", 0.1885, 0.183, 0.5306], ["Al", "4b", 0.2313, 0.4063, 0.9754], ["Al", "4b", 0.2797, 0.0907, 0.3446]], "relaxed_in": "r²SCAN", "starting_structure": "a calculated one from the Materials Project"}, "values": {"mean_charges_e": {"Mg": 1.36, "In": -2.29, "Al": -1.89}, "charges_of_unlike_sites_e": {"Mg1": 1.37, "Mg2": 1.48, "Mg3": 1.35, "Mg4": 1.35, "Mg5": 1.34, "Mg6": 1.35, "Mg7": 1.34, "Mg8": 1.34, "Mg9": 1.34, "Mg10": 1.35, "Mg11": 1.35, "Al1": -1.65, "Al2": -1.92, "Al3": -1.89, "Al4": -1.98, "Al5": -1.8, "Al6": -1.96}, "mean_basin_volumes_Å3": {"Mg": 8.5, "In": 41.7, "Al": 35.8}}, "ground_state": {"method": "r²SCAN", "program": "our DFT code", "energy_above_hull_meV_per_atom": 9, "magnetic_order": "none"}, "run_times": {"this_property": ["Our DFT code, r²SCAN single point with Bader charges (29 atoms, 180 k-points): 49 s on 16 vCPUs (AMD EPYC)."]}}